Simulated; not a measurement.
{"material": "Ir(111) on ZrO₂(100) (polar orthorhombic hafnia structure)", "family": "metal films on oxides and halides", "design": {"metal": "Ir(111)", "substrate": "o-ZrO2(100)"}, "interface": "Ir(111) on ZrO₂(100) (polar orthorhombic hafnia structure)", "metal_structure": "fcc", "model": "A clean film on a clean face, at 0 K. It is strained to a common cell with at least six of its atoms to a layer, and never to a smaller one or a multiple of that, even where the two lattices match, so it usually meets the face at many different sites. The work of adhesion is the work to part them, or twice the metal's surface energy if that is less. The contact angle follows from it by the Young–Dupré equation.", "method": "r²SCAN+rVV10 with PAW at 450 eV, in the DFT code. The learned potential PET-MAD searched for the face's reconstruction and the film's placing, and DFT relaxed the lowest that it found, with the ceramic's lower half held and the film's outer layers rigid. There is no dipole correction. Each material's crystal and surface energy, and an insulator's band edges, were calculated once beforehand, and aren't among this design's timed runs.", "check_against_measurements": {"summary": "The work of adhesion was compared with published wetting, mostly read at second hand (Harding 1970, Ogino 1973, Li 1992, Gladkikh 2015, and others). Nearly all is of liquid drops, whose works were divided by 0.78, the median ratio of the liquids' measured tensions to the calculated surface energies. On 46 pairs, changes were 0.73 J/m² off, against 0.84 for predicting none, but changes of substrate alone were no better than predicting none, and Fe, Co and Ni on silica came out about 1 J/m² too low. So the least change is supported only for a change of metal. A single contact angle, fitted to all pairs, does better, at 0.60. Pairs that reacted in the laboratory were left out, though some are allowed here, such as Ti on MgO. The angle was not scored, and the height and the barrier are unchecked. Three pairs that were found later, on Y₂O₃ and BaTiO₃, were missed by 0.4 to 0.6 J/m², and leave those figures nearly as they are. Only 16 of the listed crystals were compared, so the rest are unchecked, as are films of Sb, Bi and compounds.", "properties": {"work of adhesion": {"bar": "missed, with an error in a change of 0.73 J/m² where at most 0.45 was allowed, and 73% of signs right where 80% were needed", "least_change_taken_as_resolved": "0.8 J/m²"}}, "failed": {"a work of adhesion's change between two substrates": "an error in a change of 0.68 J/m², against a bar of 0.45 and 0.60 for predicting no change"}}, "known_limit": "The work to part is the strained film's, while the metal's surface energy is the unstrained one. The contact angle, the cap on the work of adhesion and any interface energy therefore mix the two, and may be biased where the strain changes the film's area by over 5%, as it does in this cell. The size of that bias wasn't calculated.", "work_of_adhesion_J_per_m2": 1.68, "work_to_part_J_per_m2": 1.68, "work_to_part_before_sides_relax_J_per_m2": 2.49, "work_to_part_by_PET_MAD_J_per_m2": 1.17, "given_back_as_sides_relax_J_per_m2": {"film": 0.08, "ceramic": 0.73}, "contact_angle_degrees": 115, "metal_surface_energy_J_per_m2": 2.91, "ceramic_surface_energy_mean_of_both_faces_J_per_m2": 1.82, "first_layer_above_highest_ceramic_atom_angstrom": 1.93, "first_layer_to_nearest_ceramic_atom": {"Ir–O": {"least_angstrom": 1.99, "mean_angstrom": 2.54, "film_atoms": 15, "film_atoms_near_the_least": 8, "near_means_within_angstrom": 0.35}, "Ir–Zr": {"least_angstrom": 2.67, "mean_angstrom": 3.17, "film_atoms": 15, "film_atoms_near_the_least": 4, "near_means_within_angstrom": 0.35}}, "in_the_top_angstrom_of_a_cell_of_the_bare_face": "2 O and 1 Zr", "area_angstrom2": 102.9, "film_principal_strains": [0.0585, 0.0183], "angle_as_laid_between_film_shortest_in_plane_bond_and_face_shortest_repeat_degrees": 14.0, "k_mesh": [3, 3, 1], "electron_barrier_with_HSE06_edges_eV": 2.28, "ceramic_HSE06_gap_on_its_mesh_eV": 5.52, "barrier_range_over_the_middle_atoms_eV": 0.46, "barrier_definition": "The bulk's HSE06 conduction edge, lined up on the electrostatic potential at the slab's middle atoms, less the slab's r²SCAN+rVV10 Fermi level. The range is the span of those atoms' line-ups. That span is between single sites of a thin, relaxed slab, and isn't the mean's error. In 173 test designs the innermost atoms alone moved the mean by at most about 0.25 eV.", "bulk_HSE06_and_r2SCAN_edges_seconds_on_16_CPUs": 137, "crystals": ["ZrO₂ is indexed in Pca21, with a = 5.271 Å, b = 5.061 Å, c = 5.084 Å, as DFT relaxed it. It started from the Materials Project's entry mp-556605, which PET-MAD relaxed first."], "structure_relaxed_by_PET_MAD": {"cell_angstrom": [[10.123, 0.0, 0.0], [0.0, 10.169, 0.0], [0.0, 0.0, 29.371]], "elements": ["O", "O", "O", "O", "O", "O", "O", "O", "Zr", "Zr", "Zr", "Zr", "Zr", "Zr", "Zr", "Zr", "O", "O", "O", "O", "O", "O", "O", "O", "O", "O", "O", "O", "O", "O", "O", "O", "Zr", "Zr", "Zr", "Zr", "Zr", "Zr", "Zr", "Zr", "O", "O", "O", "O", "O", "O", "O", "O", "O", "O", "O", "O", "O", "O", "O", "O", "Zr", "Zr", "Zr", "Zr", "Zr", "Zr", "Zr", "Zr", "O", "O", "O", "O", "O", "O", "O", "O", "O", "O", "O", "O", "O", "O", "O", "O", "Zr", "Zr", "Zr", "Zr", "Zr", "Zr", "Zr", "Zr", "O", "O", "O", "O", "O", "O", "O", "O", "Ir", "Ir", "Ir", "Ir", "Ir", "Ir", "Ir", "Ir", "Ir", "Ir", "Ir", "Ir", "Ir", "Ir", "Ir", "Ir", "Ir", "Ir", "Ir", "Ir", "Ir", "Ir", "Ir", "Ir", "Ir", "Ir", "Ir", "Ir", "Ir", "Ir", "Ir", "Ir", "Ir", "Ir", "Ir", "Ir", "Ir", "Ir", "Ir", "Ir", "Ir", "Ir", "Ir", "Ir", "Ir", "Ir", "Ir", "Ir", "Ir", "Ir", "Ir", "Ir", "Ir", "Ir", "Ir", "Ir", "Ir", "Ir", "Ir", "Ir"], "positions_angstrom": [[5.091, 1.287, 5.5], [5.091, 6.371, 5.5], [0.03, 1.287, 5.5], [0.03, 6.371, 5.5], [2.5, 4.002, 5.714], [2.5, 9.087, 5.714], [7.562, 4.002, 5.714], [7.562, 9.087, 5.714], [1.214, 2.564, 6.45], [1.214, 7.648, 6.45], [6.276, 2.564, 6.45], [6.276, 7.648, 6.45], [3.838, 5.182, 6.616], [3.838, 0.098, 6.616], [8.9, 5.182, 6.616], [8.9, 0.098, 6.616], [2.753, 1.661, 7.29], [2.753, 6.746, 7.29], [7.814, 1.661, 7.29], [7.814, 6.746, 7.29], [0.113, 3.856, 7.591], [0.113, 8.94, 7.591], [5.174, 3.856, 7.591], [5.174, 8.94, 7.591], [0.116, 1.322, 8.09], [0.116, 6.406, 8.09], [5.177, 1.322, 8.09], [5.177, 6.406, 8.09], [2.794, 4.3, 8.458], [2.794, 9.384, 8.458], [7.855, 4.3, 8.458], [7.855, 9.384, 8.458], [3.843, 2.582, 9.055], [3.843, 7.666, 9.055], [8.905, 2.582, 9.055], [8.905, 7.666, 9.055], [1.164, 5.119, 9.337], [1.164, 0.035, 9.337], [6.225, 5.119, 9.337], [6.225, 0.035, 9.337], [2.177, 1.831, 9.902], [2.177, 6.916, 9.902], [7.238, 1.831, 9.902], [7.238, 6.916, 9.902], [4.868, 3.814, 10.425], [4.868, 8.898, 10.425], [9.93, 3.814, 10.425], [9.93, 8.898, 10.425], [4.868, 1.271, 10.615], [4.868, 6.356, 10.615], [9.93, 1.271, 10.615], [9.93, 6.356, 10.615], [2.181, 4.373, 11.113], [2.204, 9.39, 11.157], [7.23, 4.333, 11.13], [7.288, 9.408, 11.152], [1.167, 2.588, 11.662], [1.149, 7.61, 11.664], [6.216, 2.566, 11.702], [6.262, 7.635, 11.676], [3.846, 5.138, 11.988], [3.865, 0.02, 11.96], [8.922, 5.063, 11.96], [8.951, 0.022, 12.03], [2.729, 1.696, 12.581], [2.733, 6.824, 12.84], [7.7, 1.573, 12.717], [7.905, 6.853, 12.614], [-0.064, 3.64, 12.883], [0.217, 8.912, 13.033], [5.115, 3.871, 12.959], [5.225, 8.955, 12.946], [0.032, 1.198, 13.585], [0.15, 6.288, 13.193], [5.099, 1.323, 13.369], [5.289, 6.42, 13.376], [2.65, 4.21, 13.658], [2.943, 9.462, 13.931], [7.778, 4.178, 13.75], [8.025, 9.317, 13.835], [3.666, 2.593, 14.3], [4.083, 7.825, 14.46], [9.057, 2.75, 14.515], [8.998, 7.598, 14.322], [1.519, 5.605, 14.61], [1.218, -0.094, 14.7], [6.234, 5.046, 14.614], [6.443, 0.19, 14.441], [2.087, 1.791, 15.267], [3.358, 6.114, 15.391], [7.419, 1.696, 15.316], [7.719, 6.42, 15.294], [5.12, 3.532, 15.388], [5.732, 8.67, 15.356], [0.088, 4.331, 15.309], [0.851, 7.685, 15.219], [13.612, 8.134, 17.426], [10.958, 7.417, 17.308], [18.304, 6.674, 17.304], [15.737, 5.95, 17.433], [14.35, 10.736, 17.381], [11.624, 10.038, 17.4], [8.979, 9.399, 17.344], [16.286, 8.7, 17.353], [15.031, 13.483, 17.379], [12.326, 12.634, 17.278], [9.634, 12.047, 17.376], [17.1, 11.423, 17.297], [13.038, 5.446, 17.321], [10.274, 14.734, 17.328], [17.708, 14.143, 17.424], [15.219, 7.595, 19.543], [12.484, 6.887, 19.516], [9.824, 6.216, 19.434], [17.282, 5.545, 19.544], [15.951, 10.297, 19.476], [13.21, 9.632, 19.573], [10.481, 8.905, 19.538], [17.909, 8.25, 19.462], [16.571, 12.975, 19.519], [13.884, 12.348, 19.479], [11.193, 11.652, 19.549], [18.596, 10.961, 19.534], [14.536, 15.024, 19.522], [11.897, 14.339, 19.4], [9.198, 13.671, 19.526], [16.794, 7.107, 21.657], [14.095, 6.429, 21.657], [11.395, 5.751, 21.657], [8.696, 5.073, 21.657], [17.469, 9.818, 21.657], [14.769, 9.141, 21.657], [12.07, 8.463, 21.657], [9.371, 7.785, 21.657], [18.144, 12.53, 21.657], [15.444, 11.852, 21.657], [12.745, 11.174, 21.657], [10.046, 10.496, 21.657], [16.119, 14.564, 21.657], [13.42, 13.886, 21.657], [10.72, 13.208, 21.657], [13.645, 8.011, 23.871], [10.945, 7.333, 23.871], [18.369, 6.655, 23.871], [15.669, 5.977, 23.871], [14.32, 10.722, 23.871], [11.62, 10.044, 23.871], [8.921, 9.367, 23.871], [16.344, 8.689, 23.871], [14.994, 13.434, 23.871], [12.295, 12.756, 23.871], [9.596, 12.078, 23.871], [17.019, 11.4, 23.871], [12.97, 5.299, 23.871], [10.27, 14.79, 23.871], [17.694, 14.112, 23.871]]}, "structure_relaxed_by_DFT": {"cell_angstrom": [[10.123, 0.0, 0.0], [0.0, 10.169, 0.0], [0.0, 0.0, 29.371]], "elements": ["O", "O", "O", "O", "O", "O", "O", "O", "Zr", "Zr", "Zr", "Zr", "Zr", "Zr", "Zr", "Zr", "O", "O", "O", "O", "O", "O", "O", "O", "O", "O", "O", "O", "O", "O", "O", "O", "Zr", "Zr", "Zr", "Zr", "Zr", "Zr", "Zr", "Zr", "O", "O", "O", "O", "O", "O", "O", "O", "O", "O", "O", "O", "O", "O", "O", "O", "Zr", "Zr", "Zr", "Zr", "Zr", "Zr", "Zr", "Zr", "O", "O", "O", "O", "O", "O", "O", "O", "O", "O", "O", "O", "O", "O", "O", "O", "Zr", "Zr", "Zr", "Zr", "Zr", "Zr", "Zr", "Zr", "O", "O", "O", "O", "O", "O", "O", "O", "Ir", "Ir", "Ir", "Ir", "Ir", "Ir", "Ir", "Ir", "Ir", "Ir", "Ir", "Ir", "Ir", "Ir", "Ir", "Ir", "Ir", "Ir", "Ir", "Ir", "Ir", "Ir", "Ir", "Ir", "Ir", "Ir", "Ir", "Ir", "Ir", "Ir", "Ir", "Ir", "Ir", "Ir", "Ir", "Ir", "Ir", "Ir", "Ir", "Ir", "Ir", "Ir", "Ir", "Ir", "Ir", "Ir", "Ir", "Ir", "Ir", "Ir", "Ir", "Ir", "Ir", "Ir", "Ir", "Ir", "Ir", "Ir", "Ir", "Ir"], "positions_angstrom": [[5.091, 1.287, 5.5], [5.091, 6.371, 5.5], [0.03, 1.287, 5.5], [0.03, 6.371, 5.5], [2.5, 4.002, 5.714], [2.5, 9.087, 5.714], [7.562, 4.002, 5.714], [7.562, 9.087, 5.714], [1.214, 2.564, 6.45], [1.214, 7.648, 6.45], [6.276, 2.564, 6.45], [6.276, 7.648, 6.45], [3.838, 5.182, 6.616], [3.838, 0.098, 6.616], [8.9, 5.182, 6.616], [8.9, 0.098, 6.616], [2.753, 1.661, 7.29], [2.753, 6.746, 7.29], [7.814, 1.661, 7.29], [7.814, 6.746, 7.29], [0.113, 3.856, 7.591], [0.113, 8.94, 7.591], [5.174, 3.856, 7.591], [5.174, 8.94, 7.591], [0.116, 1.322, 8.09], [0.116, 6.406, 8.09], [5.177, 1.322, 8.09], [5.177, 6.406, 8.09], [2.794, 4.3, 8.458], [2.794, 9.384, 8.458], [7.855, 4.3, 8.458], [7.855, 9.384, 8.458], [3.843, 2.582, 9.055], [3.843, 7.666, 9.055], [8.905, 2.582, 9.055], [8.905, 7.666, 9.055], [1.164, 5.119, 9.337], [1.164, 0.035, 9.337], [6.225, 5.119, 9.337], [6.225, 0.035, 9.337], [2.177, 1.831, 9.902], [2.177, 6.916, 9.902], [7.238, 1.831, 9.902], [7.238, 6.916, 9.902], [4.868, 3.814, 10.425], [4.868, 8.898, 10.425], [9.93, 3.814, 10.425], [9.93, 8.898, 10.425], [4.868, 1.271, 10.615], [4.868, 6.356, 10.615], [9.93, 1.271, 10.615], [9.93, 6.356, 10.615], [2.18, 4.377, 11.089], [2.204, 9.39, 11.134], [7.227, 4.342, 11.11], [7.283, 9.412, 11.126], [1.148, 2.598, 11.692], [1.144, 7.616, 11.671], [6.205, 2.578, 11.716], [6.258, 7.638, 11.691], [3.836, 5.148, 11.994], [3.856, 0.021, 11.966], [8.9, 5.087, 11.98], [8.949, 0.024, 12.026], [2.724, 1.692, 12.562], [2.725, 6.83, 12.822], [7.677, 1.556, 12.688], [7.907, 6.881, 12.614], [-0.059, 3.69, 12.886], [0.24, 8.936, 13.024], [5.111, 3.885, 12.942], [5.232, 8.972, 12.934], [0.032, 1.239, 13.515], [0.143, 6.315, 13.179], [5.092, 1.337, 13.346], [5.29, 6.431, 13.353], [2.635, 4.199, 13.607], [2.96, 9.48, 13.926], [7.763, 4.166, 13.733], [8.052, 9.34, 13.809], [3.665, 2.602, 14.284], [4.105, 7.854, 14.493], [9.076, 2.773, 14.523], [9.03, 7.642, 14.35], [1.54, 5.624, 14.561], [1.23, -0.042, 14.668], [6.234, 5.067, 14.613], [6.461, 0.209, 14.396], [2.017, 1.882, 15.186], [3.391, 6.074, 15.314], [7.39, 1.731, 15.266], [7.771, 6.408, 15.247], [5.116, 3.532, 15.345], [5.835, 8.638, 15.285], [0.093, 4.379, 15.275], [0.908, 7.661, 15.179], [13.628, 8.147, 17.333], [10.995, 7.413, 17.24], [18.342, 6.679, 17.234], [15.77, 5.952, 17.357], [14.347, 10.731, 17.288], [11.652, 10.045, 17.321], [9.009, 9.409, 17.237], [16.309, 8.696, 17.269], [15.048, 13.486, 17.309], [12.339, 12.648, 17.197], [9.658, 12.042, 17.292], [17.118, 11.445, 17.235], [13.076, 5.455, 17.252], [10.281, 14.744, 17.264], [17.719, 14.163, 17.343], [15.231, 7.595, 19.442], [12.507, 6.886, 19.419], [9.838, 6.213, 19.344], [17.296, 5.534, 19.467], [15.949, 10.283, 19.382], [13.229, 9.635, 19.476], [10.492, 8.894, 19.442], [17.926, 8.248, 19.357], [16.584, 12.974, 19.428], [13.88, 12.336, 19.386], [11.208, 11.659, 19.457], [18.593, 10.957, 19.437], [14.548, 15.022, 19.433], [11.9, 14.328, 19.318], [9.203, 13.655, 19.424], [16.802, 7.1, 21.555], [14.103, 6.422, 21.555], [11.403, 5.744, 21.555], [8.704, 5.066, 21.555], [17.477, 9.812, 21.555], [14.778, 9.134, 21.555], [12.078, 8.456, 21.555], [9.379, 7.778, 21.555], [18.152, 12.523, 21.555], [15.452, 11.845, 21.555], [12.753, 11.168, 21.555], [10.054, 10.49, 21.555], [16.127, 14.557, 21.555], [13.428, 13.879, 21.555], [10.729, 13.201, 21.555], [13.653, 8.004, 23.769], [10.954, 7.326, 23.769], [18.377, 6.648, 23.769], [15.677, 5.97, 23.769], [14.328, 10.716, 23.769], [11.628, 10.038, 23.769], [8.929, 9.36, 23.769], [16.352, 8.682, 23.769], [15.002, 13.427, 23.769], [12.303, 12.749, 23.769], [9.604, 12.071, 23.769], [17.027, 11.394, 23.769], [12.978, 5.292, 23.769], [10.279, 14.783, 23.769], [17.702, 14.105, 23.769]]}, "run_times": ["search of a film's placings with PET-MAD (156 atoms): 176 s on 16 vCPUs (AMD EPYC).", "r²SCAN+rVV10 relaxation of a slab, 5 runs (60 to 156 atoms): 77 to 879 s each on 16 vCPUs (AMD EPYC, Intel Xeon).", "r²SCAN+rVV10 levels of a slab (156 atoms): 248 s on 16 vCPUs (Intel Xeon)."]}